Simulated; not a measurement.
{"formula": "Mg8RuIr2", "space_group": "Immm", "property": "optical response and colour of a metal", "method": {"name": "r²SCAN", "program": "dft", "known_error": "In our tests on 21 metals, its reflectance near 633 nm missed the measured one by 4 percentage points in the median, but by 19 to 28 in copper, TiN and AuAl₂, and in an earlier test by 38 in VN."}, "notes": ["The spectrum is that of independent particles, without local fields or spin–orbit coupling. The free electrons' damping isn't calculated, but taken as 0.1 eV. The transitions between bands are smeared by 0.1 eV, and their lifetimes, which would smooth peaks and dips, are left out.", "A reflectance is a flat surface's at normal incidence, and the colour is that of its mirror reflection in daylight. They and ε are means over polarisations. The film is free-standing and has that mean ε, and the sunlight is AM1.5G. The sphere is far smaller than the wavelength, and a value for a range is a mean over photon energy. The dip is the lowest clear local minimum from 390 to 750 nm, and its place is only rough.", "The lowest plasmon is taken as the first energy at which ε₁ rises through zero with an ε₂ under 2, or under 5 if that zero is sharp. The strongest peak of energy loss can lie far higher. Over 8 eV ε₁ often grazes zero, so the plasmon can be many eV wide, and another zero could have counted. Its energy hasn't been tested against measurement."], "values": {"unscreened_plasma_energy_of_free_electrons_eV": 3.68, "least_unscreened_plasma_energy_over_polarisations_eV": 2.92, "polarisation_of_plasmon_and_onset": "along a", "lowest_plasmon_eV": 13.18, "interband_onset_eV": null, "reflectance_percent": {"450 nm": 55, "550 nm": 58, "633 nm": 57, "650 nm": 57}, "permittivity_at_633_nm": {"ε1": -1.6, "ε2": 22}, "dip_in_reflectance": {"wavelength_nm": 400, "reflectance_percent": 51}, "interband_ε2": {"0.5 eV": 58, "0.75 eV": 43, "1 eV": 28, "1.25 eV": 23, "1.5 eV": 23, "2 eV": 22, "3 eV": 12, "5 eV": 4.2}, "plasmonic_quality_−ε1/ε2_at_633_nm": 0.07, "colour_CIELAB": {"L*": 81, "a*": -2, "b*": 2, "C*": 3}, "sunlight_absorbed_by_an_opaque_piece_percent": 41, "daylight_through_a_10_nm_film_percent": 22, "width_of_hyperbolic_range_eV": 0.0, "absorption_of_a_small_sphere_in_water_um2_per_um3": {"400 to 700 nm": 17, "700 to 1350 nm": 5.4}, "mean_interband_ε2_from_800_to_2500_nm": 33}, "structure": {"cell": {"a": 4.32, "b": 7.241, "c": 12.265}, "sites": [["Mg", "4g", 0, 0.3119, 0], ["Mg", "4i", 0, 0, 0.144], ["Mg", "8l", 0, 0.2152, 0.3443], ["Ru", "2b", 0, 0.5, 0.5], ["Ir", "4j", 0.5, 0, 0.2997]], "relaxed_in": "r²SCAN", "starting_structure": "a calculated one from the Alexandria database"}, "ground_state": {"method": "r²SCAN", "program": "dft", "energy_above_hull_meV_per_atom": 71, "magnetic_order": "none"}, "notes_on_the_results": {"notes": ["The free electrons' plasma energy is 3.68 eV (4.3 along a, 3.6 along b and 2.9 along c). The plasmon is given for light polarised along a, where the crystal conducts best. With the transitions between bands, the lowest plasmon lies at 13.18 eV, where that polarisation's ε₁ rises through zero and ε₂, with the free electrons' part, is 0.86.", "For light polarised along a, the ε₂ of the transitions between bands is already over 1 at 0.3 eV, the lowest energy that is looked at, so no onset is given. A clear window, in which it stays under 1 just above the plasmon, is looked for only where the plasmon lies under 5 eV.", "At 633 nm, by axis, ε is −4.1 + 22i along a, −1.8 + 23i along b and 0.99 + 22i along c. Depending on the polarisation, it reflects 59% along a, 57% along b and 54% along c, a contrast of 5 points.", "The absorption of a small sphere of it in water has no strong, clear peak between 0.5 and 5 eV, but rises to 126 μm² per μm³ by 5 eV. The sphere's plasmon needs ε₁ near −3.5 and a small ε₂.", "From 1.01 eV to 2.15 eV, ε₁ is negative for one polarisation and positive for another. But to count as hyperbolic it has to be larger in size than ε₂ in both, and no such range is 0.05 eV wide. Within that stretch it comes nearest at 1.23 eV, where ε is −8.0 + 25i along a, −1.2 + 26i along b and 6.5 + 20i along c."]}, "run_times": {"this_property": ["r²SCAN single point with independent-particle optics (11 atoms, 300 k-points, 150-point k-mesh for the optics, 140 bands, k·p interpolation between the k-points): 1.8 min on 4 vCPUs (AMD EPYC)."]}}